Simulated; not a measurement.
{"formula": "SrNi2As2", "space_group": "I4/mmm", "property": "electric field gradients and quadrupole couplings", "method": {"name": "r²SCAN", "program": "our DFT code", "known_error": "In our tests on 74 crystals, 83 quadrupole couplings of various elements lay typically 10% from the measured ones, and within 25% four times in five, though small ones can be far off."}, "notes": ["The gradients are for atoms at rest. Vzz is the tensor's principal value of largest size. A coupling is the size of eQVzz/h, for the isotope's tabulated quadrupole moment Q (Stone, IAEA, INDC(NDS)-0833, 2021).", "The gradient at Ni is less sure than the known error says. In our repeats of gradients over 0.3 × 10²¹ V/m² that passed our other checks, our DFT code's and VASP's sizes differed by over a quarter at 17 of 48 sites of Ni and 12 of 44 of Ir, against 4% of all others."], "caution": "Some of these results are doubtful; see the notes after them.", "structure": {"cell": {"a": 4.083, "c": 10.945}, "sites": [["Sr", "2a", 0, 0, 0], ["Ni", "4d", 0, 0.5, 0.25], ["As", "4e", 0, 0, 0.3544]], "relaxed_in": "r²SCAN", "starting_structure": "a calculated one from the Materials Project"}, "values": {"sites": {"Sr": {"Vzz_1e21_V_per_m2": -1.1, "asymmetry": 0.0, "isotope": "87Sr", "quadrupole_coupling_size_MHz": 8.1, "highest_NQR_line_MHz": 1.35}, "Ni": {"Vzz_1e21_V_per_m2": 1.27, "asymmetry": 0.0, "isotope": "61Ni", "quadrupole_coupling_size_MHz": 4.99, "highest_NQR_line_MHz": 2.5}, "As": {"Vzz_1e21_V_per_m2": 8.2, "asymmetry": 0.0, "Vzz_axis": "along c", "isotope": "75As", "quadrupole_coupling_size_MHz": 61.7, "highest_NQR_line_MHz": 30.8}}}, "ground_state": {"method": "r²SCAN", "program": "our DFT code", "energy_above_hull_meV_per_atom": 0, "magnetic_order": "none"}, "notes_on_the_results": {"notes": ["By Löwdin's projections, As's p orbital along the axis of Vzz holds 1.19 electrons, and the two across it 1.32 each on average. These counts move charge from anions to cations, so they compare only between sites with like neighbours, and to about 0.03 electron. So small an imbalance says little about the gradient.", "At Sr and Ni, a coarser mesh of k-points may change the gradient by up to a quarter, or by 0.04 × 10²¹ V/m² where it is small."]}, "run_times": {"this_property": ["Our DFT code, r²SCAN single point with electric field gradients, 2 runs (5 atoms): 8 s (2,048 k-points) and 15 s (4,608 k-points) on 4 vCPUs (AMD EPYC).", "Our DFT code, r²SCAN single point (5 atoms, 972 k-points): 10 s on 4 vCPUs (AMD EPYC).", "Together these used 2.2 vCPU-minutes."]}}